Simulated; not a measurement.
{"formula": "Ba4Sb6O19", "space_group": "I23", "property": "point defect", "of": {"defect": "W on Sb's site"}, "method": {"name": "HSE06 supercell at one k-point, with the atoms held where r²SCAN left them after a search in PBEsol, and corrected for its size", "program": "VASP 6.6.1, with our DFT code for the band gap and the permittivities, and pydefect 0.10.1 for the correction", "known_error": "Twenty donors' levels were 0.13 eV from measured ones on average, but the eight deeper than 0.1 eV were 0.3 off and the worst 1.2."}, "notes": ["Where W has a partly filled d or f shell, its levels are less sure, since its structures and spins are r²SCAN's, and a hybrid too can misplace such a shell.", "Only the nearest neighbours are listed, so longer bonds may be left out.", "The remaining notes are on the crystal's structure and ground state.", "The gap in r²SCAN is typically 20 to 30% too narrow, by our tests."], "caution": "Some of these results are doubtful; see the notes after them.", "structure": {"cell": {"a": 9.558}, "sites": [["Ba", "8c", 0.1518, 0.1518, 0.1518], ["Sb", "12e", 0.1596, 0.5, 0], ["O", "2a", 0, 0, 0], ["O", "12d", 0.363, 0, 0], ["O", "24f", 0.0179, 0.2907, 0.6575]], "relaxed_in": "r²SCAN", "starting_structure": "a calculated one from the Alexandria database"}, "values": {"host_band_gap_eV": 2.78, "stable_charges": [1, 0], "further_charges_may_be_stable": true, "transition_levels": [{"charges": "+1/0", "above_valence_band_eV": 2.03, "below_conduction_band_eV": 0.75}]}, "ground_state": {"method": "r²SCAN", "program": "our DFT code", "energy_above_hull_meV_per_atom": 0, "magnetic_order": "none"}, "notes_on_the_results": {"notes": ["Charges from +1 to −1 were calculated, in a supercell of 58 atoms whose images lie 9.6 Å apart. There, at one k-point, VASP relaxed nine defect structures with PBEsol, and then, with r²SCAN, the best at each charge that the defect held. A relaxation stops, often at its first step in the second functional, once it is predicted to gain under 4 meV more in the first or 8 meV in the second, and that gain is counted. One that runs out of steps may have up to 50 meV left. The size correction (after Kumagai and Oba) uses a static permittivity of 10.2.", "VASP then ran HSE06 on three of the defect's structures and on the perfect cell, with the atoms held. Those are the states that were stable in r²SCAN or might become so, and the hybrid hasn't tested any other charge. The valence-band top is the perfect cell's highest level, moved by r²SCAN's step from its k-point to the true top, and the gap of 2.8 eV is HSE06's by our DFT code. These values leave out spin–orbit coupling, which narrows the ground state's gap by 0.02 eV.", "As the Fermi level rises through the gap, the defect's charge goes from +1 to 0. (+1/0) lies 2.03 eV above the valence-band top and 0.75 eV below the conduction-band bottom. No negative state was found to be stable in the gap (but no starting structure put a second electron into the first one's distortion).", "Counting from the valence-band top, the study from r²SCAN's energies, in the same gap, has (+1/0) at 1.74 eV. Not all of that study's levels are settled.", "At a charge of +1, it has 6 O at 1.87 to 1.97 Å, where Sb had 6 O at 1.97 to 2.01 Å. At a charge of 0, with one unpaired electron and 76% of the atoms' spin on one W, it has 6 O at 1.95 to 1.99 Å, where Sb had 6 O at 1.97 to 2.01 Å.", "The study in r²SCAN traps an electron 1.03 eV from the conduction-band bottom, at a charge of 0. Methods can differ by half an eV or more on such a carrier, even on one structure.", "HSE06 often makes so wide a gap too narrow, by a few tenths of an eV or, in the widest, by over 2 eV, so levels may lie further from one edge or both than is given, and one just inside the true gap may be missed."]}, "run_times": {"this_property": ["Our DFT code, HSE06 single point (29 atoms, 3×3×3 k-mesh): 60 s on 16 vCPUs (Intel Xeon).", "Our DFT code, r²SCAN single point with band energies (29 atoms, 4×4×4 k-mesh, bands at 4 k-points): 27 s on 4 vCPUs (Intel Xeon).", "Our DFT code, r²SCAN DFPT Γ-point phonons, permittivity and Born charges with their ground state (29 atoms, 32 k-points, 32-point k-mesh for the field's response in a reduced basis): 14 min on 16 vCPUs (Intel Xeon).", "pydefect, finite-size charge corrections, 16 runs: 2 to 5 s each on 4 vCPUs (AMD EPYC), summing to 50 s.", "Its runs, timed or not, include those on the perfect crystal, and the semilocal search for the defect's structures."]}}